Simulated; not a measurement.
{"formula": "LaAu4Ge", "space_group": "Cmcm", "property": "orbital make-up of the electronic states", "method": {"name": "r²SCAN, with Löwdin's projections of the states", "program": "our DFT code", "known_error": "In our tests on 61 crystals, our DFT code and VASP agreed within 0.05 eV on a centre and 1 point on a share nine times in ten, but another choice of orbitals often changes a share by 10 to 60% of itself, and typically moves a centre by 0.1 eV, or by 0.3 for an early metal's d and 0.7 for a metal's p."}, "notes": ["Our DFT code projects the states on free atoms' orbitals, made orthogonal by Löwdin's method, and our own script averages over energy, so counts and shares are approximate.", "A shell's centre is the mean energy of the middle 80% of its filled states, over all its element's atoms, and its marks are the means around their 10% and 90% points. Its count includes its share of the bonds, so a formally empty shell has one too.", "Energies are from the Fermi level, and states are counted down to −12 eV, or −17 for La 5d, Ge 4s and Ge 4p. A shell may have gaps between its marks, so its centre is a mean and needn't be a level. Weight in a distant band can pull a mark far out, and the centre too.", "Densities of states are of both spins, and are converged to about 5%, except beside narrow peaks and in dips. Those at the Fermi level are averaged over about 0.1 eV, so beside a steep edge they take in its tail.", "The rest of the states lies in shells that aren't named, such as most elements' outer s, or in no orbital, as between the atoms. Most metals' empty p shells aren't projected on, so their neighbours' counts and shares take in part of that weight.", "The d shell of La is wide enough to take in part of the neighbours' states, so its weight in the filled states and at the Fermi level can be too high.", "The f shell of La is empty in the free atom, so its count is mixed in from other states, and its weight in the filled states and at the Fermi level depends much on the projection.", "These states are calculated without spin–orbit coupling, which would split Au 5d."], "structure": {"cell": {"a": 4.369, "b": 16.371, "c": 6.948}, "sites": [["La", "4c", 0, 0.3835, 0.25], ["Au", "4a", 0, 0, 0], ["Au", "4c", 0, 0.5687, 0.25], ["Au", "8f", 0, 0.1721, 0.0525], ["Ge", "4c", 0, 0.7374, 0.25]], "relaxed_in": "r²SCAN", "starting_structure": "a calculated one from the Alexandria database"}, "values": {"filled_shells": {"La 5d": {"electrons_per_atom": 2.1, "centre_eV": -3.24, "lower_mark_eV": -6.8, "upper_mark_eV": -0.4}, "La 4f": {"electrons_per_atom": 0.2, "centre_eV": -2.59, "lower_mark_eV": -5.6, "upper_mark_eV": -0.3}, "Au 5d": {"electrons_per_atom": 9.6, "centre_eV": -4.65, "lower_mark_eV": -6.2, "upper_mark_eV": -3.0}, "Ge 4s": {"electrons_per_atom": 1.6, "centre_eV": -8.76, "lower_mark_eV": -10.7, "upper_mark_eV": -2.1}, "Ge 4p": {"electrons_per_atom": 3.1, "centre_eV": -3.64, "lower_mark_eV": -6.9, "upper_mark_eV": -0.6}}, "states_at_the_fermi_level_per_eV_per_atom": 0.31, "mean_states_per_eV_per_atom_in_ranges_from_the_fermi_level": {"−1.5 to 0 eV": 0.4, "−0.3 to 0 eV": 0.34, "0 to 0.3 eV": 0.36, "0 to 1.5 eV": 0.42}, "shares_at_the_fermi_level_percent": {"La 5d": 24, "Ge 4p": 22, "Au 5d": 17, "La 4f": 4, "Ge 4s": 3, "the rest": 31}, "states_at_the_fermi_level_per_eV_per_atom_of_its_element": {"La 5d": 0.44, "La 4f": 0.079, "Au 5d": 0.077, "Ge 4s": 0.049, "Ge 4p": 0.41}}, "ground_state": {"method": "r²SCAN", "program": "our DFT code", "energy_above_hull_meV_per_atom": 96, "magnetic_order": "none"}, "notes_on_the_results": {"notes": ["Within 1.5 eV of the Fermi level the density of states, per eV and atom and averaged over about 0.1 eV, is highest (0.59) at +0.55 eV. Within 1.5 eV of the Fermi level it is lowest (0.31) at the Fermi level."]}, "run_times": {"this_property": ["Our DFT code, r²SCAN single point with density of states (12 atoms, 405 k-points, 2,560-point k-mesh for the density of states): 68 s on 16 vCPUs (AMD EPYC)."]}}